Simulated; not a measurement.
{"formula": "BaCo2Cl6", "space_group": "C2/c", "property": "orbital make-up of the electronic states", "method": {"name": "r²SCAN+U+rVV10 (U = 2.3 eV on Co), with Löwdin's projections of the states", "program": "our DFT code", "known_error": "In our tests on eleven compounds of Cr to Ni, VASP's U, which acts on other orbitals than our DFT code's, gave the d states 1 to 9 points more of the valence edge, in one made the lowest empty state another band's, and moved the d states' centre up by up to 0.4 eV and the anion's p down by up to 0.6 in the five where those were compared, while another choice of orbitals often changes a share by 10 to 60% of itself."}, "notes": ["Our DFT code projects the states on free atoms' orbitals, made orthogonal by Löwdin's method, and our own script averages over energy, so counts and shares are approximate.", "A shell's centre is the mean energy of the middle 80% of its filled states, over all its element's atoms, and its marks are the means around their 10% and 90% points. Its count includes its share of the bonds, so a formally empty shell has one too.", "Energies are from the valence-band top, and states are counted down to −12 eV, or −17 for Ba 5p and Cl 3p. A shell may have gaps between its marks, so its centre is a mean and needn't be a level. Weight in a distant band can pull a mark far out, and the centre too.", "The U lowers the filled states of the shell that it acts on and raises the empty ones, so these figures depend on its size.", "The shares of the highest filled and the lowest empty state are means over any states that are degenerate with them. Those within 0.3 eV can differ, since a flatter band nearby can outweigh that state.", "The rest of the states lies in shells that aren't named, such as most elements' outer s, or in no orbital, as between the atoms. Most metals' empty p shells aren't projected on, so their neighbours' counts and shares take in part of that weight.", "The empty d shell of Ba is projected on for the shares, and not for the counts.", "The d shell of Ba is wide enough to take in part of the neighbours' states, so its weight in the filled states can be too high.", "These states are calculated without spin–orbit coupling, which would split Ba 5p.", "The remaining notes are on the crystal's structure and ground state.", "In our tests on five chlorides and bromides, the gap in r²SCAN with a U was up to 1.5 eV too narrow.", "r²SCAN+U+rVV10 can choose the wrong magnetic order, or give one to a crystal that really has none."], "caution": "The crystal's structure or ground state is in some doubt; see the notes after the results.", "structure": {"cell": {"a": 13.507, "b": 11.293, "c": 6.893, "beta": 110.05}, "sites": [["Ba", "4e", 0, 0.17, 0.25], ["Co", "8f", 0.1963, 0.4349, 0.2025], ["Cl", "8f", 0.1261, 0.0502, 0.6654], ["Cl", "8f", 0.1212, 0.2838, -0.0017], ["Cl", "8f", 0.1426, 0.4009, 0.4865]], "relaxed_in": "r²SCAN+U+rVV10 (U = 2.3 eV on Co)", "starting_structure": "a calculated one from the Alexandria database"}, "values": {"filled_shells": {"Ba 5p": {"electrons_per_atom": 6.0, "centre_eV": -10.95, "lower_mark_eV": -11.3, "upper_mark_eV": -10.8}, "Co 3d": {"electrons_per_atom": 7.2, "centre_eV": -2.98, "lower_mark_eV": -4.8, "upper_mark_eV": -0.5}, "Cl 3p": {"electrons_per_atom": 5.7, "centre_eV": -1.86, "lower_mark_eV": -3.8, "upper_mark_eV": -0.5}}, "shares_within_0.3_eV_of_the_valence_band_top_percent": {"Cl 3p": 69, "Co 3d": 28, "Ba 5d": 1, "the rest": 1}, "shares_within_0.3_eV_of_the_conduction_band_bottom_percent": {"Co 3d": 85, "Cl 3p": 9, "Ba 5d": 1, "the rest": 5}, "shares_of_the_highest_filled_state_percent": {"Cl 3p": 78, "Co 3d": 21, "Ba 5d": 1, "the rest": 1}, "shares_of_the_lowest_empty_state_percent": {"Co 3d": 84, "Cl 3p": 8, "Ba 5d": 2, "the rest": 5}}, "ground_state": {"method": "r²SCAN+U+rVV10", "program": "our DFT code", "energy_above_hull_meV_per_atom": 94, "magnetic_order": "antiferromagnetic"}, "notes_on_the_results": {"notes": ["The highest energy at which Ba 5p holds most of the states is −10.75 eV, and the next band begins 5.85 eV above that.", "The remaining notes are on the crystal's structure and ground state.", "The crystal's relaxation moved far from the starting structure.", "The electrons with a U may settle in several states, and this is the lowest that a search found in this cell."]}, "run_times": {"this_property": ["Our DFT code, r²SCAN+U+rVV10 single point with density of states, 2 runs (18 atoms, 36 k-points, 441-point k-mesh for the density of states, spin-polarised): 5.8 to 8.1 min each on 16 vCPUs (Intel Xeon).", "Of these, the runs added for the analysis of the shells (methods run: r²SCAN+U+rVV10) used 2.2 vCPU-hours.", "Of these, the runs added for the analysis of the band edges (methods run: r²SCAN+U+rVV10) used 92 vCPU-minutes.", "A calculation may also rest on runs that weren't added for it."]}}